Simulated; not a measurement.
{"formula": "SrHfTeO6", "space_group": "P-31c", "property": "Raman spectrum", "method": {"name": "harmonic modes at Γ, from force constants, Born charges and Raman tensors by perturbation theory in r²SCAN, with Placzek's formula for a powder's areas at 532 nm and 300 K, off resonance", "program": "The DFT code, with our own scripts for the modes, their symmetries and their areas", "known_error": "In our tests on 40 insulators, half of 110 measured Raman lines were met within 1.4%, and nine in ten within 7%; the line of largest area was the one that is measured strongest in 8 of 10 crystals (whose spectra we took from memory), and no efficiency was set against a measured one."}, "notes": ["Strongest means of largest area. Widths aren't calculated, and a narrow line may stand taller.", "Only a few kinds of bond are examined in naming a mode's motion, so it may also stretch others.", "The values leave out spin–orbit coupling.", "The remaining notes are on the crystal's structure and ground state.", "The gap in r²SCAN is typically 20 to 30% too narrow, by our tests."], "values": {"lines_allowed_by_symmetry": 11, "strongest_line_cm-1": 688, "strongest_line_percent_of_area": 47, "strongest_line_efficiency_1e-9_per_cm_per_sr": 240, "total_efficiency_1e-9_per_cm_per_sr": 510, "lines": [{"frequency_cm-1": 59, "symmetry": "Eg", "area_percent_of_strongest": 2, "kinetic_energy_and_motion": "Hf 47%, Te 31%, O 22%"}, {"frequency_cm-1": 205, "symmetry": "Eg", "area_percent_of_strongest": 11, "kinetic_energy_and_motion": "O 80%"}, {"frequency_cm-1": 251, "symmetry": "Eg", "area_percent_of_strongest": "<1", "kinetic_energy_and_motion": "O 45%, Hf 38%, Te 17%"}, {"frequency_cm-1": 307, "symmetry": "A1g", "area_percent_of_strongest": 3, "kinetic_energy_and_motion": "O 100%"}, {"frequency_cm-1": 341, "symmetry": "Eg", "area_percent_of_strongest": 6, "kinetic_energy_and_motion": "O 73%, Te 27%"}, {"frequency_cm-1": 461, "symmetry": "Eg", "area_percent_of_strongest": 14, "kinetic_energy_and_motion": "O 90%"}, {"frequency_cm-1": 510, "symmetry": "Eg", "area_percent_of_strongest": 30, "kinetic_energy_and_motion": "O 99%"}, {"frequency_cm-1": 569, "symmetry": "Eg", "area_percent_of_strongest": 3, "kinetic_energy_and_motion": "O 98%; stretches Te–O"}, {"frequency_cm-1": 648, "symmetry": "A1g", "area_percent_of_strongest": 34, "kinetic_energy_and_motion": "O 100%"}, {"frequency_cm-1": 651, "symmetry": "Eg", "area_percent_of_strongest": 9, "kinetic_energy_and_motion": "O 93%; stretches Te–O"}, {"frequency_cm-1": 688, "symmetry": "A1g", "area_percent_of_strongest": 100, "kinetic_energy_and_motion": "O 100%; stretches Te–O"}], "optical_modes_by_where_symmetry_allows_them": {"Raman": "3A1g + 8Eg", "infrared": "5A2u + 9Eu", "neither Raman nor infrared": "4A1u + 5A2g"}, "mean_electronic_permittivity": 3.34}, "structure": {"cell": {"a": 5.388, "c": 10.554}, "sites": [["Sr", "2b", 0, 0, 0], ["Hf", "2c", "1/3", "2/3", 0.25], ["Te", "2d", "2/3", "1/3", 0.25], ["O", "12i", 0.0217, 0.3886, 0.6468]], "relaxed_in": "r²SCAN", "starting_structure": "a calculated one from the Alexandria database"}, "ground_state": {"method": "r²SCAN", "program": "dft", "energy_above_hull_meV_per_atom": 12, "magnetic_order": "none"}, "notes_on_the_results": {"notes": ["In the vibration at 688 cm⁻¹, with the largest move of an atom taken as 0.1 Å, the first-order changes of length include +0.10 Å for Te–O (1.93 Å long), −0.05 Å for Hf–O (2.09 Å long) and −0.04 Å for Sr–O (2.56 Å long).", "A separate calculation of its harmonic spectrum, by frozen waves, found no imaginary mode at its own wavevectors."]}, "run_times": {"this_property": ["r²SCAN DFPT Γ-point phonons, permittivity and Born charges with their ground state (18 atoms, 48 k-points, further k-points of its own for the field's response): 72 s on 16 vCPUs (Intel Xeon).", "r²SCAN DFPT Raman tensors and χ⁽²⁾ with their ground state (18 atoms, 18 k-points, 32-point k-mesh for the density and further k-points of its own for the field's response): 82 s on 16 vCPUs (Intel Xeon).", "Together these used 41 vCPU-minutes."]}}